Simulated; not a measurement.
{"material": "ZrO2 with La on 3.12% of the cation sites, Gd on 3.12% of the cation sites and compensating vacancies on 1.56% of the O sites, stress-free", "wanted": "its permittivity, stiffness and piezoelectric constants", "series": ["ZrO2 with 1 La on cation sites, 1 X on cation sites and 1 anion vacancy, in a cell of 32 formula units, stress-free: the element X changes", "Fluorite oxides with 1 La on cation sites, 1 Gd on cation sites and 1 anion vacancy, in a cell of 32 formula units, stress-free: the host changes", "ZrO2 with 1 X on cation sites, 1 Gd on cation sites and 1 anion vacancy, in a cell of 32 formula units, stress-free: the element X changes", "ZrO2 with n La on cation sites, n Gd on cation sites and n anion vacancies, in a cell of 32 formula units, stress-free: the number n changes"], "method": "Plane-wave PAW DFT in our DFT code, at 0 K, in a neutral periodic cell of 32 formula units, Zr30LaGdO63, with a smooth cutoff centred at 570 eV (510 in HSE06). Structures were searched with the learned potential PET-MAD, and relaxed on the forces of r²SCAN+rVV10. The cations are in one fixed quasi-random arrangement. Vacancies and guest anions are on the lowest sites that a search of each stress-free phase found. The search for the tetragonal phase leans against forms in which Hf and Zr lose their eighth bond, so such a form can lie lower. The cell's edges are relaxed and its angles held, but for the monoclinic one. The 4f shell of Gd is held in the core. Values in r²SCAN, PBEsol, LDA and HSE06 are each relaxed again in that functional, on its own lattice. Gaps are between the last filled and the first empty level on four k-points that include Γ, after a search for lower electronic states. Optical permittivities and Born charges are by perturbation theory, on k-points that our DFT code refines. The ions' harmonic response, the stiffness and the Berry phases are by finite differences on the k-point (¼, ¼, ¼), and in HSE06 on those four points.", "definitions": "Permittivities are relative and at fixed strain, stiffnesses are at fixed field, and piezoelectric constants are the proper ones. All are those of one domain, with no part from moving walls, hopping defects or a change of phase. Axes 1, 2 and 3 are x, y and z, which lie along or near each cell's a, b and c. In the polar phase a is the long axis, and c points along the polarisation as counted from the fluorite structure. The tetragonal phase has a cell like the fluorite's, and its fourfold axis is that of its largest shift, which is usually a. d33f is along c, with the plane across it clamped. A mean is a third of the trace. The effective polar frequency is that at which one vibration with all the Born charges' strength would give the ions' part of the permittivity. The shifts are means along axis 3, for a field or a strain along it, and linearity is tested only there. Coordinations are Hoppe's effective ones.", "known_errors": ["Mean errors of r²SCAN+rVV10 against measurements at room temperature, with marks that were set beforehand: monoclinic and polar fluorites' static permittivity, 17% on 4 values (mark 25%); bulk yttria-stabilised zirconia's static permittivity, 21% on 4 values (mark 20%) and 44% on 1 change with doping, which misses; doped tetragonal and cubic films' static permittivity, 41% on 6 values (mark 25%), which misses; yttria-stabilised zirconia's optical permittivity, 9% on 1 value (mark 10%).", "For HfO2 and its alloys alone, the sizes were off by these amounts: static permittivity −31 to +145% (8 values).", "For ZrO2 and its alloys alone, the sizes were off by these amounts: static permittivity −11 to +27% (6 values); optical permittivity +9% (1 value).", "Laboratories differ by up to about half on these permittivities. Stiffnesses, piezoelectric constants, strained films and uncompensated vacancies weren't checked against measurements.", "Against denser k-meshes, in one or two doped cells, the semilocal permittivities, stiffnesses and e33 moved by 0.2% at most, and the shears' e by under 2%, but the one k-point splits tetragonal HfO2's two equal principal values by up to 6%.", "In 16 polar cells VASP, along our DFT code's patterns of shifts, differed on average by 2.9% in the ions' part of ε33, 3.7% in e33 and 0.6% in C33.", "In 3 doped hafnias, the standard deviation between two or three quasi-random arrangements was 0 to 2% in the monoclinic phase's mean static permittivity, 1 to 5% in the polar one's, 18 to 39% in the tetragonal one's and 7 to 43% in e33.", "In 5 doped zirconias, the standard deviation between two or three quasi-random arrangements was 0 to 1% in the monoclinic phase's mean static permittivity, 1 to 10% in the polar one's, 2 to 7% in the tetragonal one's and 3 to 32% in e33."], "phases": {"polar orthorhombic (Pca2₁)": {"mean_static_permittivity": {"r²SCAN+rVV10": 25.6, "r²SCAN": 26.5, "PBEsol": 26.9, "LDA": 25.2, "HSE06": 25.5}, "static_permittivity_11_22_33": {"r²SCAN+rVV10": [22.0, 26.5, 28.3], "r²SCAN": [22.6, 27.7, 29.2], "PBEsol": [23.2, 28.5, 29.1], "LDA": [21.7, 26.4, 27.4], "HSE06": [21.8, 26.7, 28.2]}, "mean_optical_permittivity": {"r²SCAN+rVV10": 5.01, "r²SCAN": 4.98, "PBEsol": 5.46, "LDA": 5.45, "HSE06": 4.64}, "e33_C_per_m2": {"r²SCAN+rVV10": -1.76, "r²SCAN": -1.55, "PBEsol": -1.63, "LDA": -1.89, "HSE06": -1.45}, "e31_C_per_m2": {"r²SCAN+rVV10": -1.5, "r²SCAN": -1.74, "PBEsol": -1.38, "LDA": -1.03, "HSE06": -1.82}, "e32_C_per_m2": {"r²SCAN+rVV10": -2.03, "r²SCAN": -1.99, "PBEsol": -1.89, "LDA": -1.85, "HSE06": -1.89}, "e15_C_per_m2": {"r²SCAN+rVV10": -0.23, "r²SCAN": -0.28, "PBEsol": -0.22, "LDA": -0.13, "HSE06": -0.3}, "e24_C_per_m2": {"r²SCAN+rVV10": 0.68, "r²SCAN": 0.68, "PBEsol": 0.73, "LDA": 0.74, "HSE06": 0.6}, "d33_pm_per_V": {"r²SCAN+rVV10": -3.2, "r²SCAN": -2.3, "PBEsol": -3.0, "LDA": -4.2, "HSE06": -1.9}, "d31_pm_per_V": {"r²SCAN+rVV10": -1.7, "r²SCAN": -3.1, "PBEsol": -1.5, "LDA": 0.2, "HSE06": -3.7}, "d32_pm_per_V": {"r²SCAN+rVV10": -4.1, "r²SCAN": -3.8, "PBEsol": -3.9, "LDA": -3.8, "HSE06": -3.2}, "d15_pm_per_V": {"r²SCAN+rVV10": -2.8, "r²SCAN": -3.8, "PBEsol": -2.9, "LDA": -1.6, "HSE06": -4.2}, "d24_pm_per_V": {"r²SCAN+rVV10": 8.2, "r²SCAN": 8.5, "PBEsol": 9.5, "LDA": 9.1, "HSE06": 7.2}, "d33f_pm_per_V": {"r²SCAN+rVV10": -5.07, "r²SCAN": -4.39, "PBEsol": -4.81, "LDA": -5.42, "HSE06": -3.94}, "C11_C22_C33_GPa": {"r²SCAN+rVV10": [355, 354, 351], "r²SCAN": [335, 355, 357], "PBEsol": [344, 346, 343], "LDA": [378, 362, 351], "HSE06": [331, 372, 373]}, "C23_C13_C12_GPa": {"r²SCAN+rVV10": [115, 107, 138], "r²SCAN": [116, 100, 128], "PBEsol": [116, 109, 137], "LDA": [122, 124, 156], "HSE06": [121, 98, 127]}, "C44_C55_C66_GPa": {"r²SCAN+rVV10": [83, 81, 112], "r²SCAN": [81, 75, 107], "PBEsol": [77, 76, 106], "LDA": [82, 84, 114], "HSE06": [83, 73, 107]}, "Hill_bulk_and_shear_moduli_GPa": {"r²SCAN+rVV10": [198, 100], "r²SCAN": [193, 97], "PBEsol": [195, 95], "LDA": [210, 100], "HSE06": [196, 99]}, "gap_eV": {"r²SCAN+rVV10": 3.8, "r²SCAN": 3.83, "PBEsol": 3.36, "LDA": 3.34, "HSE06": 4.92}, "lattice_constants_A": {"r²SCAN+rVV10": [5.291, 5.079, 5.118], "r²SCAN": [5.306, 5.091, 5.133], "PBEsol": [5.275, 5.069, 5.106], "LDA": [5.231, 5.034, 5.066], "HSE06": [5.289, 5.078, 5.12]}, "what_explains_them_in_r²SCAN+rVV10": {"volume_per_cation_site_A3": 34.38, "density_g_per_cm3": 6.099, "by_element": {"La": {"coordination": 6.4, "bond_A": 2.402, "bader_charge_e": 2.12, "mean_born_charge_e": 4.26, "shift_against_O_pm_per_MV_per_cm": 1.11, "shift_against_O_pm_per_percent_of_strain": -2.48}, "Zr": {"coordination": 6.6, "bond_A": 2.144, "bader_charge_e": 2.68, "mean_born_charge_e": 5.35, "shift_against_O_pm_per_MV_per_cm": 0.98, "shift_against_O_pm_per_percent_of_strain": -1.23}, "Gd": {"coordination": 6.8, "bond_A": 2.299, "bader_charge_e": 2.21, "mean_born_charge_e": 4.06, "shift_against_O_pm_per_MV_per_cm": 1.08, "shift_against_O_pm_per_percent_of_strain": -2.0}, "O": {"coordination": 3.3, "bond_A": 2.149, "bader_charge_e": -1.35, "mean_born_charge_e": -2.68}}, "largest_shear_stress_that_the_held_shape_leaves_GPa": 0.3, "anions'_mean_polar_shift_A": 0.281, "vacancies'_and_guest_anions'_sites": [{"what": "anion vacancy", "bonded_sites": ["La", "Zr", "Zr"], "nearest_dopant_A": 2.0}], "effective_polar_frequency_per_cm": 296, "ions'_part_of_the_permittivity_33": {"linear": 23.3, "between fields of ±1 MV/cm": 23.4}, "with_the_ions_clamped": {"e33_C_per_m2": 0.61, "C33_GPa": 408}, "ions'_part_of_e33_C_per_m2": {"linear": -2.37, "between strains of ±0.5%": -2.37}}}, "tetragonal (P4₂/nmc)": {"mean_static_permittivity": {"r²SCAN+rVV10": 46.8, "r²SCAN": 54.0, "PBEsol": 50.3, "LDA": 38.9, "HSE06": 49.5}, "static_permittivity's_principal_values": {"r²SCAN+rVV10": [21.1, 53.0, 66.2], "r²SCAN": [21.0, 62.0, 79.0], "PBEsol": [22.7, 56.4, 71.7], "LDA": [23.0, 44.6, 49.2], "HSE06": [21.0, 63.5, 63.9]}, "mean_optical_permittivity": {"r²SCAN+rVV10": 5.05, "r²SCAN": 5.01, "PBEsol": 5.52, "LDA": 5.53, "HSE06": 4.67}, "Hill_bulk_and_shear_moduli_GPa": {"r²SCAN+rVV10": [186, 70]}, "gap_eV": {"r²SCAN+rVV10": 4.48, "r²SCAN": 4.5, "PBEsol": 3.92, "LDA": 3.89, "HSE06": 5.67}, "lattice_constants_A": {"r²SCAN+rVV10": [5.211, 5.11, 5.114], "r²SCAN": [5.238, 5.121, 5.126], "PBEsol": [5.187, 5.097, 5.101], "LDA": [5.122, 5.058, 5.063], "HSE06": [5.219, 5.106, 5.109]}, "share_of_Hf_and_Zr_with_eight_bonds_of_those_that_vacancies_allow": {"r²SCAN+rVV10": 0.95, "r²SCAN": 0.88, "PBEsol": 0.95, "LDA": 0.95, "HSE06": 0.84}, "what_explains_them_in_r²SCAN+rVV10": {"volume_per_cation_site_A3": 34.04, "density_g_per_cm3": 6.16, "by_element": {"La": {"coordination": 7.5, "bond_A": 2.439, "bader_charge_e": 2.14, "mean_born_charge_e": 4.24, "shift_against_O_pm_per_MV_per_cm": 1.88}, "Zr": {"coordination": 6.6, "bond_A": 2.153, "bader_charge_e": 2.69, "mean_born_charge_e": 5.43, "shift_against_O_pm_per_MV_per_cm": 2.44}, "Gd": {"coordination": 7.8, "bond_A": 2.352, "bader_charge_e": 2.23, "mean_born_charge_e": 4.08, "shift_against_O_pm_per_MV_per_cm": 1.53}, "O": {"coordination": 3.3, "bond_A": 2.161, "bader_charge_e": -1.35, "mean_born_charge_e": -2.72}}, "largest_shear_stress_that_the_held_shape_leaves_GPa": 0.6, "anions'_mean_tetragonal_shift_along_a_b_c_A": [0.21, 0.03, 0.02], "vacancies'_and_guest_anions'_sites": [{"what": "anion vacancy", "bonded_sites": ["La", "Zr", "Zr", "Zr"], "nearest_dopant_A": 2.1}], "effective_polar_frequency_per_cm": 210, "ions'_part_of_the_permittivity_33": {"linear": 58.6, "between fields of ±1 MV/cm": 58.7}}}, "monoclinic (P2₁/c)": {"mean_static_permittivity": {"r²SCAN+rVV10": 20.2, "r²SCAN": 20.6, "PBEsol": 21.1, "LDA": 19.8, "HSE06": 19.8}, "static_permittivity's_principal_values": {"r²SCAN+rVV10": [16.8, 21.4, 22.4], "r²SCAN": [17.3, 21.7, 22.8], "PBEsol": [17.6, 22.1, 23.5], "LDA": [16.5, 20.8, 22.1], "HSE06": [17.0, 20.7, 21.8]}, "mean_optical_permittivity": {"r²SCAN+rVV10": 4.85, "r²SCAN": 4.8, "PBEsol": 5.25, "LDA": 5.25, "HSE06": 4.46}, "Hill_bulk_and_shear_moduli_GPa": {"r²SCAN+rVV10": [155, 87]}, "gap_eV": {"r²SCAN+rVV10": 3.89, "r²SCAN": 3.93, "PBEsol": 3.43, "LDA": 3.39, "HSE06": 5.05}, "lattice_constants_A": {"r²SCAN+rVV10": [5.307, 5.149, 5.259], "r²SCAN": [5.35, 5.177, 5.253], "PBEsol": [5.315, 5.152, 5.237], "LDA": [5.256, 5.107, 5.207], "HSE06": [5.347, 5.175, 5.226]}, "what_explains_them_in_r²SCAN+rVV10": {"angles_deg": [90.0, 90.0, 98.8], "volume_per_cation_site_A3": 35.5, "density_g_per_cm3": 5.906, "by_element": {"La": {"coordination": 5.8, "bond_A": 2.366, "bader_charge_e": 2.13, "mean_born_charge_e": 4.36, "shift_against_O_pm_per_MV_per_cm": 0.72}, "Zr": {"coordination": 6.6, "bond_A": 2.141, "bader_charge_e": 2.68, "mean_born_charge_e": 5.28, "shift_against_O_pm_per_MV_per_cm": 0.6}, "Gd": {"coordination": 6.8, "bond_A": 2.286, "bader_charge_e": 2.2, "mean_born_charge_e": 4.01, "shift_against_O_pm_per_MV_per_cm": 0.5}, "O": {"coordination": 3.4, "bond_A": 2.147, "bader_charge_e": -1.34, "mean_born_charge_e": -2.65}}, "largest_shear_stress_that_the_held_shape_leaves_GPa": 0.2, "vacancies'_and_guest_anions'_sites": [{"what": "anion vacancy", "bonded_sites": ["La", "Zr", "Zr"], "nearest_dopant_A": 2.1}], "effective_polar_frequency_per_cm": 337, "ions'_part_of_the_permittivity_33": {"linear": 16.4, "between fields of ±1 MV/cm": 16.4}}}}, "changes": {"from": "ZrO2, stress-free", "the polar phase's mean static permittivity": {"r²SCAN+rVV10": 0.6, "r²SCAN": 0.7, "PBEsol": 0.5, "LDA": 0.7, "HSE06": 0.7, "methods_agree_on_the_sign": "yes"}, "the polar phase's e33, in C/m²": {"r²SCAN+rVV10": -0.1, "r²SCAN": -0.07, "PBEsol": -0.07, "LDA": -0.11, "HSE06": -0.04, "methods_agree_on_the_sign": "yes"}, "the polar phase's d33 with its plane clamped, in pm/V": {"r²SCAN+rVV10": -0.64, "r²SCAN": -0.49, "PBEsol": -0.52, "LDA": -0.66, "HSE06": -0.38, "methods_agree_on_the_sign": "yes"}, "the tetragonal phase's mean static permittivity": {"r²SCAN+rVV10": -1.9, "r²SCAN": -2.8, "PBEsol": -1.2, "LDA": -1.3, "HSE06": -2.8, "methods_agree_on_the_sign": "yes"}, "the monoclinic phase's mean static permittivity": {"r²SCAN+rVV10": 0.4, "r²SCAN": 0.5, "PBEsol": 0.5, "LDA": 0.3, "HSE06": 0.6, "methods_agree_on_the_sign": "yes"}}, "r²SCAN+rVV10_structure_of_the_polar_phase": {"cell_A": [[10.582, 0.0, 0.0], [0.0, 10.157, 0.0], [0.0, 0.0, 10.237]], "fractional_positions": {"La": "0.9967 0.0096 0.9979", "Zr": "0.9833 0.9890 0.5015; 0.0141 0.7568 0.7519; 0.0151 0.7555 0.2494; 0.9850 0.4852 0.9993; 0.9830 0.4947 0.5011; 0.0141 0.2624 0.7435; 0.0091 0.2674 0.2687; 0.7636 0.9904 0.7466; 0.7647 0.9888 0.2507; 0.7365 0.7615 0.0022; 0.7337 0.7591 0.4994; 0.7647 0.4925 0.2484; 0.7299 0.2581 0.9986; 0.7297 0.2549 0.4985; 0.4823 0.9900 0.0018; 0.4822 0.9874 0.5010; 0.5172 0.7596 0.7537; 0.5153 0.7575 0.2508; 0.4890 0.4945 0.9995; 0.4847 0.4896 0.4991; 0.5144 0.2560 0.7466; 0.5145 0.2569 0.2498; 0.2637 0.9867 0.7530; 0.2637 0.9881 0.2552; 0.2368 0.7529 0.0003; 0.2327 0.7572 0.5017; 0.2657 0.4947 0.7457; 0.2656 0.4908 0.2482; 0.2528 0.2635 0.9879; 0.2359 0.2557 0.4981", "Gd": "0.7605 0.4930 0.7501", "O": "0.8644 0.8587 0.8730; 0.8826 0.8525 0.6242; 0.8663 0.8558 0.3763; 0.8799 0.8473 0.1297; 0.9419 0.5914 0.8283; 0.8210 0.5933 0.5560; 0.9350 0.5853 0.3155; 0.8153 0.5846 0.0660; 0.8753 0.3410 0.8809; 0.8855 0.3521 0.6187; 0.8637 0.3556 0.3766; 0.8872 0.3507 0.1287; 0.9283 0.0905 0.7879; 0.8113 0.0832 0.5539; 0.9379 0.0868 0.3055; 0.8057 0.0951 0.0738; 0.6128 0.9036 0.8772; 0.6310 0.8910 0.6248; 0.6140 0.8923 0.3755; 0.6326 0.8945 0.1265; 0.6788 0.6743 0.8282; 0.5695 0.6539 0.5745; 0.6826 0.6591 0.3186; 0.5666 0.6598 0.0736; 0.6084 0.3861 0.8775; 0.6253 0.3843 0.6174; 0.6147 0.3929 0.3715; 0.6356 0.3923 0.1244; 0.6800 0.1589 0.8172; 0.5649 0.1513 0.5720; 0.6804 0.1581 0.3187; 0.5564 0.1595 0.0703; 0.3678 0.8558 0.8766; 0.3811 0.8561 0.6272; 0.3652 0.8527 0.3769; 0.3857 0.8570 0.1261; 0.4345 0.5916 0.8215; 0.3188 0.5906 0.5688; 0.4313 0.5877 0.3173; 0.3161 0.5843 0.0697; 0.3686 0.3605 0.8671; 0.3824 0.3539 0.6202; 0.3638 0.3547 0.3701; 0.3885 0.3571 0.1206; 0.4195 0.0985 0.8304; 0.3146 0.0907 0.5764; 0.4294 0.0899 0.3230; 0.2934 0.0887 0.0739; 0.1243 0.8810 0.8709; 0.1315 0.8953 0.6243; 0.1146 0.8907 0.3767; 0.1416 0.8784 0.1317; 0.1866 0.6564 0.8204; 0.0692 0.6572 0.5750; 0.1840 0.6548 0.3252; 0.0735 0.6441 0.0780; 0.1230 0.3933 0.8740; 0.1357 0.3911 0.6235; 0.1170 0.3975 0.3757; 0.1316 0.3543 0.1219; 0.1650 0.1468 0.8413; 0.0659 0.1613 0.5611; 0.1781 0.1567 0.3188"}}, "run_times": ["one phase's search with PET-MAD, and its r²SCAN+rVV10 relaxations in our DFT code, 6 runs (95 atoms): 594 to 3,692 s each on 8 vCPUs (AMD EPYC, Intel Xeon).", "r²SCAN+rVV10 relaxations and responses to fields and strains, for 3 phases, in our DFT code (95 atoms): 2,561 s on 16 vCPUs (AMD EPYC 9R45).", "the phases relaxed again in r²SCAN, in our DFT code, with steps from PET-MAD (95 atoms): 142 s on 8 vCPUs (AMD EPYC).", "r²SCAN relaxations and responses to fields and strains, for 3 phases, in our DFT code (95 atoms): 10,297 s on 16 vCPUs (Intel Xeon).", "the phases relaxed again in PBEsol, in our DFT code, with steps from PET-MAD (95 atoms): 110 s on 8 vCPUs (AMD EPYC).", "PBEsol relaxations and responses to fields and strains, for 3 phases, in our DFT code (95 atoms): 1,005 s on 16 vCPUs (AMD EPYC 9R45).", "the phases relaxed again in LDA, in our DFT code, with steps from PET-MAD (95 atoms): 103 s on 8 vCPUs (AMD EPYC).", "LDA relaxations and responses to fields and strains, for 3 phases, in our DFT code (95 atoms): 776 s on 16 vCPUs (AMD EPYC 9R45).", "HSE06 relaxations and responses to fields and strains, for 3 phases, in our DFT code (95 atoms): 33,246 s on 16 vCPUs (Intel Xeon)."]}